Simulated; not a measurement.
{"formula": "Sr2Pd3Al4Ge", "space_group": "P-4m2", "property": "orbital make-up of the electronic states", "method": {"name": "r²SCAN, with Löwdin's projections of the states", "program": "our DFT code", "known_error": "In our tests on 61 crystals, our DFT code and VASP agreed within 0.05 eV on a centre and 1 point on a share nine times in ten, but another choice of orbitals often changes a share by 10 to 60% of itself, and typically moves a centre by 0.1 eV, or by 0.3 for an early metal's d and 0.7 for a metal's p."}, "notes": ["Our DFT code projects the states on free atoms' orbitals, made orthogonal by Löwdin's method, and our own script averages over energy, so counts and shares are approximate.", "A shell's centre is the mean energy of the middle 80% of its filled states, over all its element's atoms, and its marks are the means around their 10% and 90% points. Its count includes its share of the bonds, so a formally empty shell has one too.", "Energies are from the Fermi level, and states are counted down to −12 eV, or −17 for Al 3p, Ge 4s and Ge 4p. A shell may have gaps between its marks, so its centre is a mean and needn't be a level. Weight in a distant band can pull a mark far out, and the centre too.", "Densities of states are of both spins, and are converged to about 5%, except beside narrow peaks and in dips. Those at the Fermi level are averaged over about 0.1 eV, so beside a steep edge they take in its tail.", "The rest of the states lies in shells that aren't named, such as most elements' outer s, or in no orbital, as between the atoms. Most metals' empty p shells aren't projected on, so their neighbours' counts and shares take in part of that weight.", "The empty d shell of Sr is projected on for the shares, and not for the counts.", "The d shell of Sr is wide enough to take in part of the neighbours' states, so its weight at the Fermi level can be too high."], "structure": {"cell": {"a": 4.41, "c": 10.416}, "sites": [["Sr", "2g", 0, 0.5, 0.2455], ["Pd", "1a", 0, 0, 0], ["Pd", "2g", 0, 0.5, 0.6231], ["Al", "1c", 0.5, 0.5, 0.5], ["Al", "1d", 0, 0, 0.5], ["Al", "2g", 0, 0.5, 0.8669], ["Ge", "1b", 0.5, 0.5, 0]], "relaxed_in": "r²SCAN", "starting_structure": "a calculated one from the Alexandria database"}, "values": {"filled_shells": {"Pd 4d": {"electrons_per_atom": 9.4, "centre_eV": -3.58, "lower_mark_eV": -4.7, "upper_mark_eV": -2.4}, "Al 3p": {"electrons_per_atom": 2.2, "centre_eV": -2.84, "lower_mark_eV": -6.6, "upper_mark_eV": -0.3}, "Ge 4s": {"electrons_per_atom": 1.4, "centre_eV": -8.74, "lower_mark_eV": -10.3, "upper_mark_eV": -2.5}, "Ge 4p": {"electrons_per_atom": 3.1, "centre_eV": -3.4, "lower_mark_eV": -6.4, "upper_mark_eV": -0.9}}, "states_at_the_fermi_level_per_eV_per_atom": 0.51, "mean_states_per_eV_per_atom_in_ranges_from_the_fermi_level": {"−1.5 to 0 eV": 0.41, "−0.3 to 0 eV": 0.49, "0 to 0.3 eV": 0.5, "0 to 1.5 eV": 0.4}, "shares_at_the_fermi_level_percent": {"Al 3p": 47, "Sr 4d": 23, "Pd 4d": 12, "Ge 4p": 4, "Ge 4s": 1, "the rest": 13}, "states_at_the_fermi_level_per_eV_per_atom_of_its_element": {"Sr 4d": 0.58, "Pd 4d": 0.2, "Al 3p": 0.59, "Ge 4s": 0.074, "Ge 4p": 0.2}}, "ground_state": {"method": "r²SCAN", "program": "our DFT code", "energy_above_hull_meV_per_atom": 114, "magnetic_order": "none"}, "notes_on_the_results": {"notes": ["Within 1.5 eV of the Fermi level the density of states, per eV and atom and averaged over about 0.1 eV, is highest (0.51) at the Fermi level. Within 1.5 eV of the Fermi level it is lowest (0.29) at the upper end of that range."]}, "run_times": {"this_property": ["Our DFT code, r²SCAN single point with density of states, 2 runs (10 atoms, 256 k-points, 1,575-point k-mesh for the density of states): 24 to 52 s each on 16 vCPUs.", "Of these, the runs added for the analysis of the shells (methods run: r²SCAN) used 6.4 vCPU-minutes.", "Of these, the runs added for the analysis of the Fermi level (methods run: r²SCAN) used 14 vCPU-minutes.", "A calculation may also rest on runs that weren't added for it."]}}